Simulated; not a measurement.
{"formula": "BP", "crystal": "BP", "space_group": "F-43m", "property": "how much a point defect lowers the lattice thermal conductivity", "of": {"defect": "F on P's site", "site": "4c (0.25, 0.25, 0.25)", "charge": 1, "unpaired_electrons": 1, "guest's_distance_from_that_site_in_r²SCAN_Å": 0.54, "masses_amu": {"F": 19.0, "P": 31.0}, "1e20_per_cm3_as_percent_of_the_atoms": 0.12}, "series": ["Defects on P's site in BP, at a charge of +1, as scatterers of heat", "F on P's site in BP, at each charge, as a scatterer of heat", "F on P's site in different crystals, at a charge of +1, as a scatterer of heat"], "method": {"programs": "VASP 6.6.1 for the forces, phono3py 4.13 for three-phonon scattering and the Boltzmann equation, FourPhonon 1.3 for four-phonon scattering, and our own scripts for the sum over the three lowest branches, isotope scattering (by Tamura's formula), relaxations, force constants and T-matrix", "steps": ["The defect's spin and starting structure were taken from a separate search of ours in VASP, among several structures.", "It was relaxed in r²SCAN in supercells of 64 and 216 sites, and from r²SCAN's structure in HSE06 and in PBEsol in 64, each at that method's own lattice constants, in a uniform background charge, with its spin held. Since one k-point can distort a defect in the small supercell, r²SCAN relaxed it there with 4 symmetric ones, and the force that one alone then leaves was taken out of the other two methods' relaxations. Its distances and stretching constants are given for the large supercell in r²SCAN, and for the small one in the other two. ", "In each of those, force constants were calculated for the guest and its first neighbours, and for any far-moved or spin-bearing atoms and their neighbours, by moves of ±0.02 Å, with symmetry used for equivalent atoms. In r²SCAN's small supercell that was done for the nearest 17 atoms, out to about the second neighbours, and every method takes the outer ones' part from there. HSE06 and PBEsol take the change from the small supercell to the large one from r²SCAN. Further out, to about 9 Å, the change in the force constants comes from the defect's strain and the pure crystal's third-order constants.", "Each phonon's rate of scattering is the T-matrix's, which holds to all orders for one defect in an endless crystal (after Mingo and others, 2010). It's averaged over the defect's orientations, multiplied by the concentration, and added to the phonon's other rates. A rate that is given for a frequency is a weighted mean over the phonons within about 12% of it, each scaled to it as the fourth power (or within about 20% and as the square, for the pure crystal's). So near a sharp resonance it can be far from the rate at that very frequency. Mass and bonds interfere, so their separate parts don't add up to the whole. A resonance here is a frequency at which one scattering channel's phase shift rises through an odd multiple of π/2, where that channel scatters as strongly as it can. It may be sharp or very broad, and is counted only if the shift goes on by at least 0.1π before it falls back. The shifts are found with the crystal's spectrum smoothed over about 0.2% of its highest frequency, so a resonance that needs a sharper feature of that spectrum, such as a flat band's edge, isn't counted. In 200 tests on coarser grids of frequencies and wavevectors, 96% gave the same result within 3%. In the others the lowest resonance moved by up to 60%, or was found on only one grid.", "The pure crystal was relaxed in each method, at 0 K and with no thermal expansion. HSE06's was relaxed in r²SCAN with the hybrid's change in the forces and stress added, as found in a supercell of 64 atoms.", "Its harmonic force constants come from moving each atom by ±0.02 Å, in r²SCAN in a supercell of 216 atoms. HSE06's and PBEsol's are those, plus the method's own difference from r²SCAN in 64 atoms. Each supercell has one k-point, away from Γ, and a cutoff of 420 eV. The dipoles' long-range part has VASP's Born charges in PBEsol, and the electronic permittivity in r²SCAN from our DFT code.", "Its third- and fourth-order constants were fitted to the forces in small, randomly shaken supercells, in r²SCAN and in PBEsol. HSE06 has no fit of its own. It takes r²SCAN's, with the third order multiplied by 1.04, the ratio of the two methods' cubic forces in one shaken supercell.", "The conductivity is the lattice's alone, with three-phonon, four-phonon and natural isotope scattering, and is a mean over directions unless one is named. Relaxation times were summed over a mesh of 29,791 wavevectors, except in the three lowest branches, which our own script summed over 6,000 distinct ones that crowd towards Γ. There the three- and four-phonon rates are interpolated, with the three-phonon ones near Γ calculated on meshes two and four times as fine. For longer waves than were calculated, both are taken to fall as the square of the frequency. What the full solution of the Boltzmann equation adds to the relaxation times' result was taken from a mesh of 9,261 wavevectors, and the tunnelling between branches was added."], "known_error": "This method missed our pass mark against measurements at 300 K. For 11 impurities that give few free carriers, r²SCAN's added thermal resistivity is typically off by a factor of 1.6, either way, where the mark was 1.5. The worst three are off by 2.5 to 3, and the conductivity itself typically by 22%. Of 21 pairs of their samples that differ clearly, 15 are in the right order. A twelfth impurity gave no result. It's much worse for dopants that give free carriers. For five in Si, 3C-SiC and GaN, the measured added resistivity is typically four times r²SCAN's, and can be far more, probably because the carriers' own scattering is left out. So these values aren't those of a crystal with that many free carriers. The change in the force constants is cut off beyond the nearest atoms, in every method alike. Against r²SCAN's own forces for a frozen sound wave, on ten dopants, that put the bonds' part of the scattering off by about 10% in the middle of the acoustic band, and by a typical factor of 1.5 (2.7 at worst) at the lowest frequencies tested, either way. Against published calculations of 12 defects, r²SCAN's added resistivity is within 40% for nine. For three shallow dopants it's about two to four times smaller than theirs, which we haven't explained."}, "results": {"r²SCAN": {"mean_conductivity_at_300_K_without_free_carriers_W_per_m_K": {"pure": 452, "1e17 per cm³": 447, "1e18 per cm³": 417, "1e19 per cm³": 297, "1e20 per cm³": 125, "1e21 per cm³": 42.6}, "defects_per_cm3_that_lower_it_by": {"a tenth": 1.4e+18, "half": 2.4e+19}, "with_1e20_defects_per_cm3": {"fall_at_300_K_percent": 72, "added_thermal_resistivity_at_300_K_m_K_per_kW": 5.8, "conductivity_at_300_K_with_part_of_the_scattering_W_per_m_K": {"the change of mass alone": 388, "the change of the bonds alone": 120}, "other_conductivities_W_per_m_K": {"at 200 K": {"pure": 903, "with_defects": 198}, "at 400 K": {"pure": 297, "with_defects": 97.1}, "at 600 K": {"pure": 177, "with_defects": 72.1}, "with boundaries that limit free paths to 20 nm, at 300 K": {"pure": 34.1, "with_defects": 23.7}, "with boundaries that limit free paths to 100 nm, at 300 K": {"pure": 105, "with_defects": 46.2}, "with boundaries that limit free paths to 1000 nm, at 300 K": {"pure": 272, "with_defects": 72.1}}, "below_which_half_of_the_heat_is_carried_by_relaxation_times_at_300_K": {"frequency_THz": {"pure": 5.7}, "free_path_nm": {"pure": 540}}, "mean_scattering_rates_of_phonons_at_300_K_per_ns": {"1.5 THz": {"by_the_defects": 0.33, "by_their_mass_alone": 0.0051, "by_their_bonds_alone": 0.35, "in_the_pure_crystal": 2.3}, "2 THz": {"by_the_defects": 1.1, "by_their_mass_alone": 0.016, "by_their_bonds_alone": 1.3, "in_the_pure_crystal": 4.8}, "3 THz": {"by_the_defects": 8.6, "by_their_mass_alone": 0.084, "by_their_bonds_alone": 28, "in_the_pure_crystal": 7.2}, "4 THz": {"by_the_defects": 160, "by_their_mass_alone": 0.28, "by_their_bonds_alone": 120, "in_the_pure_crystal": 6.8}, "6 THz": {"by_the_defects": 110, "by_their_mass_alone": 1.8, "by_their_bonds_alone": 140, "in_the_pure_crystal": 15}, "8 THz": {"by_the_defects": 150, "by_their_mass_alone": 8.9, "by_their_bonds_alone": 150, "in_the_pure_crystal": 36}}}, "lowest_resonance": {"frequency_THz": 4.3}, "the_guest's_neighbours": [{"to": "1 B", "distance_Å": 1.47, "stretching_constant_eV_per_Å2": 13.0}, {"to": "1 B", "distance_Å": 2.47, "stretching_constant_eV_per_Å2": -0.3}, {"to": "2 B", "distance_Å": 2.51, "stretching_constant_eV_per_Å2": 0.0}], "P's_neighbours_in_the_pure_crystal": [{"to": "4 B", "distance_Å": 1.96, "stretching_constant_eV_per_Å2": 9.3}], "principal_stiffnesses_against_moving_that_atom_alone_eV_per_Å2": {"F": [3.1, 3.2, 18.1], "P in the pure crystal": [23.3, 23.3, 23.3]}}, "HSE06": {"mean_conductivity_at_300_K_without_free_carriers_W_per_m_K": {"pure": 513, "1e17 per cm³": 507, "1e18 per cm³": 470, "1e19 per cm³": 325, "1e20 per cm³": 130, "1e21 per cm³": 43.9}, "defects_per_cm3_that_lower_it_by": {"a tenth": 1.3e+18, "half": 2.1e+19}, "with_1e20_defects_per_cm3": {"fall_at_300_K_percent": 75, "added_thermal_resistivity_at_300_K_m_K_per_kW": 5.8, "conductivity_at_300_K_with_part_of_the_scattering_W_per_m_K": {"the change of mass alone": 433, "the change of the bonds alone": 126}, "other_conductivities_W_per_m_K": {"at 200 K": {"pure": 1010, "with_defects": 203}, "at 400 K": {"pure": 339, "with_defects": 102}, "at 600 K": {"pure": 202, "with_defects": 76.4}, "with boundaries that limit free paths to 20 nm, at 300 K": {"pure": 35.3, "with_defects": 24.5}, "with boundaries that limit free paths to 100 nm, at 300 K": {"pure": 112, "with_defects": 47.8}, "with boundaries that limit free paths to 1000 nm, at 300 K": {"pure": 305, "with_defects": 73.6}}, "below_which_half_of_the_heat_is_carried_by_relaxation_times_at_300_K": {"frequency_THz": {"pure": 5.9}, "free_path_nm": {"pure": 550}}, "mean_scattering_rates_of_phonons_at_300_K_per_ns": {"1.5 THz": {"by_the_defects": 0.38, "by_their_mass_alone": 0.0049, "by_their_bonds_alone": 0.41, "in_the_pure_crystal": 2.2}, "2 THz": {"by_the_defects": 1.4, "by_their_mass_alone": 0.016, "by_their_bonds_alone": 1.7, "in_the_pure_crystal": 4.2}, "3 THz": {"by_the_defects": 12, "by_their_mass_alone": 0.082, "by_their_bonds_alone": 90, "in_the_pure_crystal": 6.2}, "4 THz": {"by_the_defects": 320, "by_their_mass_alone": 0.27, "by_their_bonds_alone": 54, "in_the_pure_crystal": 6.6}, "6 THz": {"by_the_defects": 110, "by_their_mass_alone": 1.7, "by_their_bonds_alone": 140, "in_the_pure_crystal": 12}, "8 THz": {"by_the_defects": 150, "by_their_mass_alone": 8.7, "by_their_bonds_alone": 150, "in_the_pure_crystal": 32}}}, "lowest_resonance": {"frequency_THz": 4.1}, "the_guest's_neighbours": [{"to": "1 B", "distance_Å": 1.46, "stretching_constant_eV_per_Å2": 14.3}, {"to": "3 B", "distance_Å": 2.47, "stretching_constant_eV_per_Å2": -0.4}], "P's_neighbours_in_the_pure_crystal": [{"to": "4 B", "distance_Å": 1.96, "stretching_constant_eV_per_Å2": 10.1}], "principal_stiffnesses_against_moving_that_atom_alone_eV_per_Å2": {"F": [3.0, 3.1, 19.3], "P in the pure crystal": [24.1, 24.1, 24.1]}}, "PBEsol": {"mean_conductivity_at_300_K_without_free_carriers_W_per_m_K": {"pure": 475, "1e17 per cm³": 470, "1e18 per cm³": 435, "1e19 per cm³": 298, "1e20 per cm³": 123, "1e21 per cm³": 42.8}, "defects_per_cm3_that_lower_it_by": {"a tenth": 1.2e+18, "half": 2e+19}, "with_1e20_defects_per_cm3": {"fall_at_300_K_percent": 74, "added_thermal_resistivity_at_300_K_m_K_per_kW": 6.0, "conductivity_at_300_K_with_part_of_the_scattering_W_per_m_K": {"the change of mass alone": 405, "the change of the bonds alone": 119}, "other_conductivities_W_per_m_K": {"at 200 K": {"pure": 938, "with_defects": 197}, "at 400 K": {"pure": 314, "with_defects": 95.4}, "at 600 K": {"pure": 187, "with_defects": 70.5}, "with boundaries that limit free paths to 20 nm, at 300 K": {"pure": 33.5, "with_defects": 23.2}, "with boundaries that limit free paths to 100 nm, at 300 K": {"pure": 104, "with_defects": 44.6}, "with boundaries that limit free paths to 1000 nm, at 300 K": {"pure": 280, "with_defects": 69.1}}, "below_which_half_of_the_heat_is_carried_by_relaxation_times_at_300_K": {"frequency_THz": {"pure": 5.5}, "free_path_nm": {"pure": 600}}, "mean_scattering_rates_of_phonons_at_300_K_per_ns": {"1.5 THz": {"by_the_defects": 0.41, "by_their_mass_alone": 0.0056, "by_their_bonds_alone": 0.44, "in_the_pure_crystal": 2.5}, "2 THz": {"by_the_defects": 1.4, "by_their_mass_alone": 0.018, "by_their_bonds_alone": 1.7, "in_the_pure_crystal": 4.5}, "3 THz": {"by_the_defects": 11, "by_their_mass_alone": 0.093, "by_their_bonds_alone": 54, "in_the_pure_crystal": 5.9}, "4 THz": {"by_the_defects": 210, "by_their_mass_alone": 0.31, "by_their_bonds_alone": 88, "in_the_pure_crystal": 6.4}, "6 THz": {"by_the_defects": 130, "by_their_mass_alone": 2.2, "by_their_bonds_alone": 150, "in_the_pure_crystal": 13}, "8 THz": {"by_the_defects": 150, "by_their_mass_alone": 10, "by_their_bonds_alone": 150, "in_the_pure_crystal": 41}}}, "lowest_resonance": {"frequency_THz": 4.2}, "the_guest's_neighbours": [{"to": "1 B", "distance_Å": 1.47}, {"to": "2 B", "distance_Å": 2.44}, {"to": "1 B", "distance_Å": 2.47}], "P's_neighbours_in_the_pure_crystal": [{"to": "4 B", "distance_Å": 1.96, "stretching_constant_eV_per_Å2": 9.5}], "principal_stiffnesses_against_moving_that_atom_alone_eV_per_Å2": {"F": [2.9, 2.9, 16.5], "P in the pure crystal": [22.4, 22.4, 22.4]}}}, "agreement": "At 300 K, 1e20 of these defects per cm³ lower the mean conductivity by 72% in r²SCAN, 75% in HSE06 and 74% in PBEsol. So the methods agree closely on the added resistivity, whose largest value is 1.05 times the smallest. Beside that of the P that it replaces, the guest's mean stiffness is 65% lower in r²SCAN, 65% lower in HSE06 and 67% lower in PBEsol. In every method the change of the bonds alone scatters more than that of mass. The lowest resonance is at 4.3 THz in r²SCAN, 4.1 THz in HSE06 and 4.2 THz in PBEsol.", "structure": {"host": {"cell_in_Å": {"r²SCAN": {"a": 4.532}, "HSE06": {"a": 4.516}, "PBEsol": {"a": 4.521}}, "sites_in_r²SCAN": [["B", "4a", 0.0, 0.0, 0.0], ["P", "4c", 0.25, 0.25, 0.25]], "starting_structure": "a measured one from the Crystallography Open Database"}, "the_guest's_place_in_r²SCAN_as_fractions_of_the_cell": [0.324, 0.185, 0.315], "nearby_atoms_in_r²SCAN_in_Å_from_the_guest_with_x_along_a_and_y_in_the_plane_of_a_and_b": [["F", 0.0, 0.0, 0.0], ["B", 0.83, -0.86, 0.86], ["B", 0.97, 1.61, -1.61], ["B", -1.65, -1.01, -1.6], ["B", -1.65, 1.61, 1.01], ["P", 1.95, 0.29, 1.99], ["P", 1.95, -1.99, -0.29], ["P", -0.34, -1.98, 1.98], ["P", 1.94, 2.57, -0.28], ["P", 1.94, 0.28, -2.57], ["P", -0.32, -1.98, -2.57], ["P", -0.32, 2.57, 1.98], ["P", -2.61, -1.98, -0.28], ["P", -2.61, 0.28, 1.98], ["B", 3.07, 1.42, 0.84], ["B", 3.07, -0.84, -1.42], ["B", 0.8, -3.11, -1.42], ["B", 0.8, 1.42, 3.11]]}, "notes": {"on all the methods": ["These values are for this defect alone, spread at random, with no clusters or precipitates. The higher concentrations may be far more than the crystal can dissolve.", "A charged defect comes with free carriers or with other defects that balance its charge, and their own scattering is left out, as is any heat that carriers conduct. For a shallow dopant, the free carriers can scatter more than the dopant does.", "Scattering by the defect's spin, or by its hopping between equivalent distortions, is left out.", "In r²SCAN the guest has moved 0.5 Å off the site of the P that it replaces, so it isn't a plain substitution.", "Spin–orbit coupling is left out.", "In r²SCAN, the added resistivity at 1e20 per cm³ changes by 0.37% without the finest mesh of wavevectors, by relaxation times, and by 7.5% if the second neighbours' own force constants come from the strain alone.", "In the small supercell, one k-point leaves a force of up to 0.19 eV/Å in r²SCAN on the structure that was relaxed with several. So the defect feels its periodic images strongly there, and the other methods' differences from r²SCAN are less sure.", "The pure crystal's own force constants and scattering rates were calculated once beforehand, in 77 core-hours, which the runs below leave out.", "VASP prints its BRMIX warning once in a charged cell's first, rough run, since that starts from neutral atoms' density. That one is harmless."]}, "run_times": ["r²SCAN relaxation in VASP, 2 runs (64 to 216 atoms): 241 to 949 s each on 32 vCPUs (AMD EPYC, Intel Xeon).", "r²SCAN relaxation in VASP (64 atoms): 58 s on 16 vCPUs (AMD EPYC).", "r²SCAN force constants in VASP, 2 runs (64 atoms): 215 to 1,125 s each on 16 vCPUs (AMD EPYC, Intel Xeon).", "the change in the force constants, and the supercell's stability, 4 runs: 2 s each on 4 vCPUs (AMD EPYC, Intel Xeon).", "r²SCAN force constants in VASP, 7 runs (216 atoms): 900 to 1,743 s each on 32 vCPUs (AMD EPYC, Intel Xeon).", "the T-matrix, and the Boltzmann equation in phono3py, 3 runs: 320 to 447 s each on 16 vCPUs (Intel Xeon).", "the scattering's phase shifts, for any resonances, 3 runs: 76 to 84 s each on 16 vCPUs (Intel Xeon).", "HSE06 relaxation in VASP (64 atoms): 395 s on 16 vCPUs (AMD EPYC).", "HSE06 single point, with the orbitals' phases, in VASP (64 atoms): 175 s on 16 vCPUs (Intel Xeon).", "HSE06 force constants in VASP, 3 runs (64 atoms): 871 to 1,952 s each on 16 vCPUs (AMD EPYC).", "PBEsol relaxation in VASP (64 atoms): 128 s on 16 vCPUs (AMD EPYC).", "PBEsol force constants in VASP (64 atoms): 653 s on 16 vCPUs (AMD EPYC)."]}